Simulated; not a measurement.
{"formula": "Sn2VF6", "space_group": "C2/m", "property": "effective masses", "method": {"name": "r²SCAN+U+rVV10 without spin–orbit coupling or phonons, as the bare bands' conductivity masses, averaged over each edge's carriers at 300 K", "program": "The DFT code and BoltzTraP2 26.3.1"}, "notes": ["A carrier's mass is the harmonic mean over directions.", "The distance to the next band is the least at one k-point, among the states within 0.1 eV of the edge.", "Spin–orbit coupling on its heavy atoms can change the masses markedly.", "The moments are held in their order, which a real crystal may have lost at 300 K. Another order, even of nearly the same energy, can halve or double a heavy mass.", "These masses can depend strongly on the U, and with the same U two codes differed by a quarter in one of our tests. Real carriers in such a crystal may hop as small polarons, which are left out.", "The remaining notes are on the crystal's structure and ground state.", "In our tests on five chlorides and bromides, the gap in r²SCAN with a U was up to 1.5 eV too narrow. We have tested no fluoride, whose gap may be several eV too narrow.", "r²SCAN+U+rVV10 can choose the wrong magnetic order, or give one to a crystal that really has none."], "caution": "Some of these results are doubtful; see the notes after them.", "values": {"electron_mass_mₑ": 0.85, "electron_masses_by_direction_mₑ": {"at 4° from the normal to the bc plane": 0.59, "along b": 0.78, "at 4° from c": 1.8}, "electron_mass_within_layers_mₑ": 0.88, "electron_density_of_states_mass_mₑ": 0.94, "effective_density_of_conduction_states_at_300_K_per_cm3": 2.3e+19, "distance_to_the_next_conduction_band_of_its_spin_eV": 0.43, "hole_mass_mₑ": 9.2, "hole_masses_by_direction_mₑ": {"along b": 5.2, "at 13° from c": 11, "at 13° from the normal to the bc plane": 27}, "hole_mass_within_layers_mₑ": 7.7, "hole_density_of_states_mass_mₑ": 7.8, "effective_density_of_valence_states_at_300_K_per_cm3": 5.5e+20, "distance_to_the_next_valence_band_of_its_spin_eV": 0.08}, "structure": {"cell": {"a": 9.569, "b": 3.455, "c": 8.131, "beta": 102.05}, "sites": [["Sn", "4i", 0.2104, 0, 0.6936], ["V", "2a", 0, 0, 0], ["F", "4i", 0.1334, 0, 0.2354], ["F", "4i", 0.3514, 0, 0.5163], ["F", "4i", 0.3787, 0, 0.0309]], "relaxed_in": "r²SCAN+U+rVV10 (U = 1 eV on V)", "starting_structure": "a calculated one from the Alexandria database"}, "ground_state": {"method": "r²SCAN+U+rVV10", "program": "dft", "energy_above_hull_meV_per_atom": 105, "magnetic_order": "antiferromagnetic", "kind_of_order_is_decided_in_this_method": false}, "notes_on_the_results": {"notes": ["The magnetic cell is twice as large as the crystal's primitive cell. That folds the bands, so the next band can be the same one, brought from another wavevector.", "The remaining notes are on the crystal's structure and ground state.", "The magnetic order is undecided, since the lowest states are too close to rank with confidence.", "The gap depends on the order: in r²SCAN+U+rVV10 and on the same k-points, another state, with a net moment of 3.0 μB per formula unit, has a gap that is 0.12 eV narrower."], "on_the_method": {"known_error": "We have no test on magnets or on bands as narrow as its holes', whose masses depend strongly on the functional and the U, and whose real carriers often hop as small polarons."}}, "run_times": {"this_property": ["r²SCAN+U+rVV10 single point with band energies, 5 runs (18 atoms, 200 k-points, spin-polarised): from 18 s (bands at 61 k-points) to 59 s (bands at 320 k-points) on 16 vCPUs (AMD EPYC), summing to 3.6 min.", "BoltzTraP2, band interpolation and Boltzmann transport (18 atoms, 10 bands, 581 irreducible k-points): 8 s on 4 vCPUs (AMD EPYC).", "Together these used 58 vCPU-minutes."]}}